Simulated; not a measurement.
{"formula": "K2CoBr2F2", "space_group": "C2/m", "property": "Bader charges", "method": {"name": "r²SCAN+U (U = 2.3 eV on Co), with Bader's analysis of the density", "program": "our DFT code", "known_error": "In our tests on over 100 crystals, our DFT code's and VASP's mean charges of an element differed by 0.01 e in the median, and by about 0.3 e at most, in perchlorates, where our DFT code's match a calculation with all the electrons."}, "notes": ["A Bader charge is not an oxidation state: in a salt it's usually smaller, and in an alloy it also counts how the atoms share the space.", "Our own script averages the atoms' charges, and gives any maximum of the density on a bond between two like atoms of a non-metal or metalloid to those atoms.", "The remaining notes are on the crystal's structure and ground state.", "In our tests on five chlorides and bromides, the gap in r²SCAN with a U was up to 1.5 eV too narrow. We have tested no fluoride, whose gap may be several eV too narrow.", "r²SCAN+U can choose the wrong magnetic order, or give one to a crystal that really has none."], "caution": "The crystal's structure or ground state is in some doubt; see the notes after the results.", "structure": {"cell": {"a": 12.605, "b": 4.002, "c": 7.415, "beta": 121.72}, "sites": [["K", "4i", 0.1874, 0, 0.733], ["Co", "2a", 0, 0, 0], ["Br", "4i", 0.4513, 0, 0.7164], ["F", "4i", 0.1705, 0, 0.0713]], "relaxed_in": "r²SCAN+U (U = 2.3 eV on Co)", "starting_structure": "a calculated one from the Alexandria database"}, "values": {"mean_charges_e": {"K": 0.87, "Co": 1.33, "Br": -0.72, "F": -0.82}, "mean_basin_volumes_Å3": {"K": 20.4, "Co": 11.2, "Br": 38.0, "F": 15.6}}, "ground_state": {"method": "r²SCAN+U", "program": "our DFT code", "energy_above_hull_meV_per_atom": 39, "magnetic_order": "ferromagnetic", "kind_of_order_is_decided_in_this_method": false}, "notes_on_the_results": {"notes": ["The remaining notes are on the crystal's structure and ground state.", "The magnetic order is undecided, since the lowest states are too close to rank with confidence."]}, "run_times": {"this_property": ["Our DFT code, r²SCAN+U single point with Bader charges (7 atoms, 288 k-points, spin-polarised): 17 s on 16 vCPUs (Intel Xeon)."]}}